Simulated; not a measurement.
{"formula": "ZnMn2O4", "space_group": "I4_1/a", "property": "relaxed structure and formation energy", "method": {"name": "r²SCAN+U (U = 1.7 eV on Mn)", "program": "dft", "known_error": "On oxides and halides with a U in our tests, it missed measured formation enthalpies by 0.03 eV per atom and volumes by 1% on average. Its competing phases and elements may have used any of our builds. Put on one zero, their energies agreed within 0.13 meV per atom in nine of ten, but about one magnetic run in fifty ended in another state."}, "notes": ["A learned potential took the relaxation's first steps, and DFT finished it. No distortion of lower symmetry was looked for, except any that an order of spins or orbitals brings, so the crystal may be unstable against one.", "The hull is built from a list of measured and predicted phases of these elements, in the same method. Most of those were relaxed by a learned potential and then loosely by DFT, which in a few left the potential's cell as it was.", "The energies of the metals with a U, and of O₂, F₂ and Cl₂, each have a shift that is fitted to measured formation enthalpies.", "The formation energy is relative to hcp Zn, Mn's fitted energy and O₂'s fitted energy.", "A real form can lie above another if it is made at high pressure or temperature. DFT can also misrank two forms, as r²SCAN puts rutile above anatase, and hcp Co above bcc.", "The relaxed crystal is itself among the listed phases, one from the Materials Project.", "In our tests on oxides, the gap in r²SCAN with a U missed measured ones by 0.5 eV on average, and was about as often too wide as too narrow.", "r²SCAN+U can choose the wrong magnetic order, or give one to a crystal that really has none."], "caution": "Some of these results are doubtful; see the notes after them.", "structure": {"origin_choice": 2, "cell": {"a": 6.097, "c": 8.07}, "sites": [["Zn", "4a", 0, 0.25, 0.125], ["Mn", "8d", 0, 0, 0.5], ["O", "16f", 0.025, 0.0162, 0.7359]], "relaxed_in": "r²SCAN+U (U = 1.7 eV on Mn)", "before_relaxation": {"source": "a calculated one from the Materials Project", "space_group": "I4_1/a", "origin_choice": 2, "cell": {"a": 6.153, "c": 8.339}, "sites": [["Zn", "4a", 0, 0.25, 0.125], ["Mn", "8d", 0, 0, 0.5], ["O", "16f", 0.0275, 0.0172, 0.7351]]}}, "values": {"formation_energy_eV_per_atom": -1.95, "energy_above_hull_meV_per_atom": 19, "band_gap_eV": 1.08, "gap_is_direct": false, "least_direct_gap_eV": 1.18, "density_g_per_cm3": 5.3, "volume_Å3_per_atom": 10.72, "magnetic_order": "antiferromagnetic", "kind_of_order_is_decided_in_this_method": true, "net_moment_μB_per_formula_unit": 0.0, "dimensions_of_bonding": 3, "is_polar": false, "nearest_neighbours_Å": {"Mn–O": 1.91, "Zn–O": 1.98}, "neighbours": {"Zn": "4 O at 1.98 Å [ZnO₄ tetrahedron]", "Mn": "6 O (2 at 1.91, 2 at 1.98 and 2 at 2.20 Å) [MnO₆ octahedron, uneven bonds, angles 82 to 98°]", "O": "3 Mn (1 at 1.91, 1 at 1.98 and 1 at 2.20 Å) and 1 Zn at 1.98 Å"}, "shortest_distances_of_other_pairs_Å": {"Mn–Mn": 2.95, "Zn–Mn": 3.39, "Zn–Zn": 3.66}, "lowest_mixture_of_other_formulas": [{"formula": "Zn3Mn9O16", "space_group": "P-4m2", "share_of_atoms": 0.8, "formation_energy_eV_per_atom": -1.992, "structure_is_from": "the Materials Project"}, {"formula": "Zn2MnO4", "space_group": "P4_322", "share_of_atoms": 0.2, "formation_energy_eV_per_atom": -1.81, "structure_is_by_analogy": true}], "energy_above_that_mixture_meV_per_atom": 5}, "measured": ["Measured at an unlisted temperature, in space group I4_1/amd: a = 5.722 Å and c = 9.236 Å (Annales de Chimie, page 301, 1972; COD 9012842). The relaxed volume is 0.8% smaller. The relaxed crystal is less symmetric than the measured one: its cell's shape differs by strains of up to 6.6%, and its atoms are displaced by up to 0.16 Å.", "The measured magnetic order is antiferromagnetic, two-dimensional, with k = (0.526, 1, 0), down to 0.3 K, by neutron diffraction, on a single crystal and a powder, for the crystal whose published structure has space group I4_1/amd (Disseler et al., Scientific Reports, 2015).", "The measured Néel temperature is 64.5 K, for two-dimensional order, by neutron diffraction, on a single crystal, for the crystal whose published structure has space group I4_1/amd (Disseler et al., Scientific Reports, 2015).", "The measured standard entropy is 21.39 J/(K·mol of atoms), at 298 K, for the crystal whose published structure has space group I4_1/amd (assessed by Robie and Hemingway, U.S. Geological Survey Bulletin 2131, 1995).", "The measured highest Raman-active phonon that isn't an LO mode is 679 cm⁻¹, at room temperature, by Raman scattering, on grains segregated in a Mn-doped ZnO ceramic, for the crystal whose published structure has space group I4_1/amd (Almeida Lage et al., arXiv:2009.14778, 2020).", "A real order can be non-collinear, or repeat over a longer distance than any of the few arrangements that are calculated.", "Measured on ZnMn2O4 (spinel, I41/amd): band gap 1.7 eV (p-type).", "Measured on ZnMn2O4 (hetaerolite, I41/amd): density 5.2 g/cm³.", "Measured on ZnMn2O4 (hetaerolite, I41/amd): density 5.23 g/cm³ (calculated from X-ray cell).", "Measured on ZnMn2O4 (hetaerolite, I41/amd): density 5.252 g/cm³ (X-ray density).", "Measured on ZnMn2O4 (hetaerolite, I41/amd): formation enthalpy -1337 kJ/mol (298.15 K).", "Measured on Mn2ZnO4 (I41/amd): volume 10.80 Å³/atom (diffraction)."], "notes_on_the_results": {"notes": ["Through its 4 O, Zn shares corners with 12 Mn. Through its 6 O, Mn shares edges with 6 Mn, and corners with 6 Zn.", "The crystal lies 19 meV per atom above another structure of this formula, a measured one (COD 9012842) in space group I4_1/amd. That structure has a formation energy of −1.969 eV per atom and 10.9 Å³ per atom, and is listed with 14 atoms in its primitive cell. On its own mesh of k-points, that structure's gap is 1.5 eV in r²SCAN+U (a full calculation may find another magnetic order, and a gap that differs by about 1 eV).", "Occupations of the d shells' natural orbitals, out of 1 for each spin, with U = 1.7 eV on Mn: Mn, majority 1.00 × 2, 0.99, 0.98, 0.46 and minority 0.25, 0.15, 0.09, 0.07, 0.06.", "The electrons with a U may settle in several states, and this is the lowest that a search found in this cell.", "The band gap is indirect, from a point near k = (0.1, 0.54, 0.04) to a point near k = (0.1, 0.14, 0.95). The least direct gap lies at a point near k = (0.19, 0.19, 1). Here k is in the reciprocal axes of the conventional cell."]}, "run_times": {"relaxation_and_ground_state": ["The learned potential PET-OMat, first guess at the structure, which DFT may not use (14 atoms): 12 s on 4 vCPUs (AMD EPYC).", "r²SCAN+U single point, 7 runs (14 atoms, spin-polarised): from 7 s (45 k-points, light settings) to 17 s (5×5×5 k-mesh, light settings) on 4 vCPUs (AMD EPYC), summing to 79 s.", "r²SCAN+U single point, 9 runs (spin-polarised): from 10 s (14 atoms, 5×5×5 k-mesh, light settings) to 15 s (14 atoms, 288 k-points) on 16 vCPUs (AMD EPYC), summing to 1.9 min.", "r²SCAN+U search for the lowest filling of the orbitals, 2 runs (14 atoms, 16 k-points, spin-polarised, light settings): 8 to 14 s each on 4 vCPUs (AMD EPYC).", "r²SCAN+U relaxation, 2 runs (14 atoms, spin-polarised): 13 s (4×4×4 k-mesh, 8 steps) and 15 s (5×5×5 k-mesh, 7 steps) on 16 vCPUs (AMD EPYC).", "r²SCAN+U single point with band energies, 3 runs (14 atoms, 288 k-points, spin-polarised): from 13 s (bands at 60 k-points) to 20 s (bands at 135 k-points) on 16 vCPUs (AMD EPYC), summing to 49 s.", "Together these used 58 vCPU-minutes."]}}